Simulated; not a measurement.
{"series": "A molecule breaks one of a surface atom's bonds (the proton's relay: H₂O; the surface: amorphous SiO₂ with 4.1 OH per nm²; the site: 1; the bond: to *O (a back bond); the atom's end groups: F₂; the atom's bonds to the solid: 2; the earlier steps: 1 × HF)", "what_changes": "the etchant", "about": "These values are gathered from the members' own records, and the series may have further members that aren't given here. A pair of members is compared in the methods that have both. The methods disagree on it if two put it in opposite orders, each by more than any stated margin, and it's otherwise too close to tell if one is within that margin. Signs are counted likewise. A percentage is null where the mean size is within the margin. Agreement between methods doesn't show that they're right.", "quantities": [{"quantity": "the barrier from the lowest earlier minimum on the surface to the saddle, in eV", "methods_and_checks": ["Plane-wave PAW DFT on slabs in the DFT code, with no zero-point terms. A learned potential proposed the structures, r²SCAN+rVV10 converged them, and any other method is a single point on those. Where 17 saddles from the same search were set against experiments, mostly for small molecules on silicon and metals, r²SCAN+rVV10's energy from the gas was off by 0.38 eV on average (70% of their mean size), and too low in 16. Against seven measured activation energies of eliminations from silanes, halodisilanes and germanes in the gas, r²SCAN+rVV10 with zero-point terms was off by 0.18 eV on average (8%), and missed our mark on the changes between like reactions (0.28 eV off, or about 100% of their mean size). On those molecules ωB97M-V (7%) and CCSD(T) (5%) met our marks. The highest step of one atom's removal didn't predict the measured activation energies of eight whole etches of Si and SiO₂, and missed our mark. Three of those, all by halogens or their atoms, had a stage for which no path to a stable product was found, and the other five were off by 0.8 eV on average (about 80%). RPBE has no dispersion term, so can put a state that dispersion binds, as it does a large adsorbed molecule, far too high. The methods' agreement is therefore also counted without it. A value “on a cluster” is a hybrid's on the slab, corrected to the named method on a cluster that is cut from it, and so isn't independent of that hybrid's."], "members": [{"member": "HCl", "note": "Its own record lists a doubt. In its adsorbed complex a proton is shared or has passed to a base.", "r²SCAN+rVV10": 0.9, "CCSD(T) on a cluster": 1.02, "HSE06-D3(BJ)": 0.97, "rev-vdW-DF2": 0.95, "RPBE": 1.12, "ωB97M-V": 0.9}, {"member": "HF", "note": "Its own record lists a doubt.", "r²SCAN+rVV10": 0.49, "CCSD(T) on a cluster": 0.73, "HSE06-D3(BJ)": 0.63, "rev-vdW-DF2": 0.57, "RPBE": 0.93, "ωB97M-V": 0.63}], "agreement": {"margin": 0.03, "all methods but CCSD(T) on a cluster and RPBE": {"on_each_member's_sign": {"agree": 2, "disagree": 0}, "on_each_pair's_order": {"agree": 1, "disagree": 0}}, "all methods": {"on_each_member's_sign": {"agree": 2, "disagree": 0}, "on_each_pair's_order": {"agree": 1, "disagree": 0}}, "HSE06-D3(BJ) against r²SCAN+rVV10": {"on_each_member's_sign": {"agree": 2, "disagree": 0}, "on_each_pair's_order": {"agree": 1, "disagree": 0}, "mean_difference": 0.105, "mean_absolute_difference_as_percent_of_the_mean_size": 15.1, "mean_absolute_difference_in_changes_between_members_as_percent_of_their_mean_size": 17.1}, "rev-vdW-DF2 against r²SCAN+rVV10": {"on_each_member's_sign": {"agree": 2, "disagree": 0}, "on_each_pair's_order": {"agree": 1, "disagree": 0}, "mean_difference": 0.065, "mean_absolute_difference_as_percent_of_the_mean_size": 9.4, "mean_absolute_difference_in_changes_between_members_as_percent_of_their_mean_size": 7.3}, "ωB97M-V against r²SCAN+rVV10": {"on_each_member's_sign": {"agree": 2, "disagree": 0}, "on_each_pair's_order": {"agree": 1, "disagree": 0}, "mean_difference": 0.07, "mean_absolute_difference_as_percent_of_the_mean_size": 10.1, "mean_absolute_difference_in_changes_between_members_as_percent_of_their_mean_size": 34.1}, "CCSD(T) on a cluster against r²SCAN+rVV10": {"on_each_member's_sign": {"agree": 2, "disagree": 0}, "on_each_pair's_order": {"agree": 1, "disagree": 0}, "mean_difference": 0.18, "mean_absolute_difference_as_percent_of_the_mean_size": 25.9, "mean_absolute_difference_in_changes_between_members_as_percent_of_their_mean_size": 29.3}, "RPBE against r²SCAN+rVV10": {"on_each_member's_sign": {"agree": 2, "disagree": 0}, "on_each_pair's_order": {"agree": 1, "disagree": 0}, "mean_difference": 0.33, "mean_absolute_difference_as_percent_of_the_mean_size": 47.5, "mean_absolute_difference_in_changes_between_members_as_percent_of_their_mean_size": 53.7}}}, {"quantity": "the largest rise on the whole way from the reactants to the products, any desorption included, in eV", "methods_and_checks": ["Plane-wave PAW DFT on slabs in the DFT code, with no zero-point terms. A learned potential proposed the structures, r²SCAN+rVV10 converged them, and any other method is a single point on those. Where 17 saddles from the same search were set against experiments, mostly for small molecules on silicon and metals, r²SCAN+rVV10's energy from the gas was off by 0.38 eV on average (70% of their mean size), and too low in 16. Against seven measured activation energies of eliminations from silanes, halodisilanes and germanes in the gas, r²SCAN+rVV10 with zero-point terms was off by 0.18 eV on average (8%), and missed our mark on the changes between like reactions (0.28 eV off, or about 100% of their mean size). On those molecules ωB97M-V (7%) and CCSD(T) (5%) met our marks. The highest step of one atom's removal didn't predict the measured activation energies of eight whole etches of Si and SiO₂, and missed our mark. Three of those, all by halogens or their atoms, had a stage for which no path to a stable product was found, and the other five were off by 0.8 eV on average (about 80%). RPBE has no dispersion term, so can put a state that dispersion binds, as it does a large adsorbed molecule, far too high. The methods' agreement is therefore also counted without it. A value “on a cluster” is a hybrid's on the slab, corrected to the named method on a cluster that is cut from it, and so isn't independent of that hybrid's."], "members": [{"member": "HCl", "note": "Its own record lists a doubt. In its adsorbed complex a proton is shared or has passed to a base. It includes the relay's own desorption.", "r²SCAN+rVV10": 1.21, "CCSD(T) on a cluster": 1.06, "HSE06-D3(BJ)": 1.16, "rev-vdW-DF2": 1.14, "RPBE": 1.12, "ωB97M-V": 1.05}, {"member": "HF", "note": "Its own record lists a doubt. It includes the relay's own desorption.", "r²SCAN+rVV10": 0.76, "CCSD(T) on a cluster": 0.73, "HSE06-D3(BJ)": 0.79, "rev-vdW-DF2": 0.76, "RPBE": 0.93, "ωB97M-V": 0.72}], "agreement": {"margin": 0.03, "all methods but CCSD(T) on a cluster and RPBE": {"on_each_member's_sign": {"agree": 2, "disagree": 0}, "on_each_pair's_order": {"agree": 1, "disagree": 0}}, "all methods": {"on_each_member's_sign": {"agree": 2, "disagree": 0}, "on_each_pair's_order": {"agree": 1, "disagree": 0}}, "HSE06-D3(BJ) against r²SCAN+rVV10": {"on_each_member's_sign": {"agree": 2, "disagree": 0}, "on_each_pair's_order": {"agree": 1, "disagree": 0}, "mean_difference": -0.01, "mean_absolute_difference_as_percent_of_the_mean_size": 4.1, "mean_absolute_difference_in_changes_between_members_as_percent_of_their_mean_size": 17.8}, "rev-vdW-DF2 against r²SCAN+rVV10": {"on_each_member's_sign": {"agree": 2, "disagree": 0}, "on_each_pair's_order": {"agree": 1, "disagree": 0}, "mean_difference": -0.035, "mean_absolute_difference_as_percent_of_the_mean_size": 3.6, "mean_absolute_difference_in_changes_between_members_as_percent_of_their_mean_size": 15.6}, "ωB97M-V against r²SCAN+rVV10": {"on_each_member's_sign": {"agree": 2, "disagree": 0}, "on_each_pair's_order": {"agree": 1, "disagree": 0}, "mean_difference": -0.1, "mean_absolute_difference_as_percent_of_the_mean_size": 10.2, "mean_absolute_difference_in_changes_between_members_as_percent_of_their_mean_size": 26.7}, "CCSD(T) on a cluster against r²SCAN+rVV10": {"on_each_member's_sign": {"agree": 2, "disagree": 0}, "on_each_pair's_order": {"agree": 1, "disagree": 0}, "mean_difference": -0.09, "mean_absolute_difference_as_percent_of_the_mean_size": 9.1, "mean_absolute_difference_in_changes_between_members_as_percent_of_their_mean_size": 26.7}, "RPBE against r²SCAN+rVV10": {"on_each_member's_sign": {"agree": 2, "disagree": 0}, "on_each_pair's_order": {"agree": 1, "disagree": 0}, "mean_difference": 0.04, "mean_absolute_difference_as_percent_of_the_mean_size": 13.2, "mean_absolute_difference_in_changes_between_members_as_percent_of_their_mean_size": 57.8}}}, {"quantity": "the saddle's energy from the gas, in eV", "methods_and_checks": ["Plane-wave PAW DFT on slabs in the DFT code, with no zero-point terms. A learned potential proposed the structures, r²SCAN+rVV10 converged them, and any other method is a single point on those. Where 17 saddles from the same search were set against experiments, mostly for small molecules on silicon and metals, r²SCAN+rVV10's energy from the gas was off by 0.38 eV on average (70% of their mean size), and too low in 16. Against seven measured activation energies of eliminations from silanes, halodisilanes and germanes in the gas, r²SCAN+rVV10 with zero-point terms was off by 0.18 eV on average (8%), and missed our mark on the changes between like reactions (0.28 eV off, or about 100% of their mean size). On those molecules ωB97M-V (7%) and CCSD(T) (5%) met our marks. The highest step of one atom's removal didn't predict the measured activation energies of eight whole etches of Si and SiO₂, and missed our mark. Three of those, all by halogens or their atoms, had a stage for which no path to a stable product was found, and the other five were off by 0.8 eV on average (about 80%). RPBE has no dispersion term, so can put a state that dispersion binds, as it does a large adsorbed molecule, far too high. The methods' agreement is therefore also counted without it. A value “on a cluster” is a hybrid's on the slab, corrected to the named method on a cluster that is cut from it, and so isn't independent of that hybrid's."], "members": [{"member": "HCl", "note": "Its own record lists a doubt. In its adsorbed complex a proton is shared or has passed to a base.", "r²SCAN+rVV10": -0.33, "CCSD(T) on a cluster": 0.05, "HSE06-D3(BJ)": -0.22, "rev-vdW-DF2": -0.23, "RPBE": 0.71, "ωB97M-V": -0.13}, {"member": "HF", "note": "Its own record lists a doubt.", "r²SCAN+rVV10": -0.93, "CCSD(T) on a cluster": -0.55, "HSE06-D3(BJ)": -0.72, "rev-vdW-DF2": -0.79, "RPBE": 0.15, "ωB97M-V": -0.68}], "agreement": {"margin": 0.03, "all methods but CCSD(T) on a cluster and RPBE": {"on_each_member's_sign": {"agree": 2, "disagree": 0}, "on_each_pair's_order": {"agree": 1, "disagree": 0}}, "all methods": {"on_each_member's_sign": {"agree": 0, "disagree": 2}, "on_each_pair's_order": {"agree": 1, "disagree": 0}}, "HSE06-D3(BJ) against r²SCAN+rVV10": {"on_each_member's_sign": {"agree": 2, "disagree": 0}, "on_each_pair's_order": {"agree": 1, "disagree": 0}, "mean_difference": 0.16, "mean_absolute_difference_as_percent_of_the_mean_size": 25.4, "mean_absolute_difference_in_changes_between_members_as_percent_of_their_mean_size": 16.7}, "rev-vdW-DF2 against r²SCAN+rVV10": {"on_each_member's_sign": {"agree": 2, "disagree": 0}, "on_each_pair's_order": {"agree": 1, "disagree": 0}, "mean_difference": 0.12, "mean_absolute_difference_as_percent_of_the_mean_size": 19.0, "mean_absolute_difference_in_changes_between_members_as_percent_of_their_mean_size": 6.7}, "ωB97M-V against r²SCAN+rVV10": {"on_each_member's_sign": {"agree": 2, "disagree": 0}, "on_each_pair's_order": {"agree": 1, "disagree": 0}, "mean_difference": 0.225, "mean_absolute_difference_as_percent_of_the_mean_size": 35.7, "mean_absolute_difference_in_changes_between_members_as_percent_of_their_mean_size": 8.3}, "CCSD(T) on a cluster against r²SCAN+rVV10": {"on_each_member's_sign": {"agree": 1, "disagree": 1}, "on_each_pair's_order": {"agree": 1, "disagree": 0}, "mean_difference": 0.38, "mean_absolute_difference_as_percent_of_the_mean_size": 60.3, "mean_absolute_difference_in_changes_between_members_as_percent_of_their_mean_size": 0.0}, "RPBE against r²SCAN+rVV10": {"on_each_member's_sign": {"agree": 0, "disagree": 2}, "on_each_pair's_order": {"agree": 1, "disagree": 0}, "mean_difference": 1.06, "mean_absolute_difference_as_percent_of_the_mean_size": 168.3, "mean_absolute_difference_in_changes_between_members_as_percent_of_their_mean_size": 6.7}}}, {"quantity": "the adsorption energy, in eV", "methods_and_checks": ["Plane-wave PAW DFT on slabs in the DFT code, with no zero-point terms. A learned potential proposed the structures, r²SCAN+rVV10 converged them, and any other method is a single point on those. Where 17 saddles from the same search were set against experiments, mostly for small molecules on silicon and metals, r²SCAN+rVV10's energy from the gas was off by 0.38 eV on average (70% of their mean size), and too low in 16. Against seven measured activation energies of eliminations from silanes, halodisilanes and germanes in the gas, r²SCAN+rVV10 with zero-point terms was off by 0.18 eV on average (8%), and missed our mark on the changes between like reactions (0.28 eV off, or about 100% of their mean size). On those molecules ωB97M-V (7%) and CCSD(T) (5%) met our marks. The highest step of one atom's removal didn't predict the measured activation energies of eight whole etches of Si and SiO₂, and missed our mark. Three of those, all by halogens or their atoms, had a stage for which no path to a stable product was found, and the other five were off by 0.8 eV on average (about 80%). RPBE has no dispersion term, so can put a state that dispersion binds, as it does a large adsorbed molecule, far too high. The methods' agreement is therefore also counted without it. A value “on a cluster” is a hybrid's on the slab, corrected to the named method on a cluster that is cut from it, and so isn't independent of that hybrid's."], "members": [{"member": "HCl", "note": "Its own record lists a doubt. In its adsorbed complex a proton is shared or has passed to a base.", "r²SCAN+rVV10": -1.24, "CCSD(T) on a cluster": -0.97, "HSE06-D3(BJ)": -1.19, "rev-vdW-DF2": -1.17, "RPBE": -0.41, "ωB97M-V": -1.03}, {"member": "HF", "note": "Its own record lists a doubt.", "r²SCAN+rVV10": -1.42, "CCSD(T) on a cluster": -1.28, "HSE06-D3(BJ)": -1.34, "rev-vdW-DF2": -1.36, "RPBE": -0.78, "ωB97M-V": -1.31}], "agreement": {"margin": 0.03, "all methods but CCSD(T) on a cluster and RPBE": {"on_each_member's_sign": {"agree": 2, "disagree": 0}, "on_each_pair's_order": {"agree": 1, "disagree": 0}}, "all methods": {"on_each_member's_sign": {"agree": 2, "disagree": 0}, "on_each_pair's_order": {"agree": 1, "disagree": 0}}, "HSE06-D3(BJ) against r²SCAN+rVV10": {"on_each_member's_sign": {"agree": 2, "disagree": 0}, "on_each_pair's_order": {"agree": 1, "disagree": 0}, "mean_difference": 0.065, "mean_absolute_difference_as_percent_of_the_mean_size": 4.9, "mean_absolute_difference_in_changes_between_members_as_percent_of_their_mean_size": 16.7}, "rev-vdW-DF2 against r²SCAN+rVV10": {"on_each_member's_sign": {"agree": 2, "disagree": 0}, "on_each_pair's_order": {"agree": 1, "disagree": 0}, "mean_difference": 0.065, "mean_absolute_difference_as_percent_of_the_mean_size": 4.9, "mean_absolute_difference_in_changes_between_members_as_percent_of_their_mean_size": 5.6}, "ωB97M-V against r²SCAN+rVV10": {"on_each_member's_sign": {"agree": 2, "disagree": 0}, "on_each_pair's_order": {"agree": 1, "disagree": 0}, "mean_difference": 0.16, "mean_absolute_difference_as_percent_of_the_mean_size": 12.0, "mean_absolute_difference_in_changes_between_members_as_percent_of_their_mean_size": 55.6}, "CCSD(T) on a cluster against r²SCAN+rVV10": {"on_each_member's_sign": {"agree": 2, "disagree": 0}, "on_each_pair's_order": {"agree": 1, "disagree": 0}, "mean_difference": 0.205, "mean_absolute_difference_as_percent_of_the_mean_size": 15.4, "mean_absolute_difference_in_changes_between_members_as_percent_of_their_mean_size": 72.2}, "RPBE against r²SCAN+rVV10": {"on_each_member's_sign": {"agree": 2, "disagree": 0}, "on_each_pair's_order": {"agree": 1, "disagree": 0}, "mean_difference": 0.735, "mean_absolute_difference_as_percent_of_the_mean_size": 55.3, "mean_absolute_difference_in_changes_between_members_as_percent_of_their_mean_size": 105.6}}}, {"quantity": "the reaction energy, in eV", "methods_and_checks": ["Plane-wave PAW DFT on slabs in the DFT code, with no zero-point terms. A learned potential proposed the structures, r²SCAN+rVV10 converged them, and any other method is a single point on those. Where 17 saddles from the same search were set against experiments, mostly for small molecules on silicon and metals, r²SCAN+rVV10's energy from the gas was off by 0.38 eV on average (70% of their mean size), and too low in 16. Against seven measured activation energies of eliminations from silanes, halodisilanes and germanes in the gas, r²SCAN+rVV10 with zero-point terms was off by 0.18 eV on average (8%), and missed our mark on the changes between like reactions (0.28 eV off, or about 100% of their mean size). On those molecules ωB97M-V (7%) and CCSD(T) (5%) met our marks. The highest step of one atom's removal didn't predict the measured activation energies of eight whole etches of Si and SiO₂, and missed our mark. Three of those, all by halogens or their atoms, had a stage for which no path to a stable product was found, and the other five were off by 0.8 eV on average (about 80%). RPBE has no dispersion term, so can put a state that dispersion binds, as it does a large adsorbed molecule, far too high. The methods' agreement is therefore also counted without it. A value “on a cluster” is a hybrid's on the slab, corrected to the named method on a cluster that is cut from it, and so isn't independent of that hybrid's."], "members": [{"member": "HCl", "note": "Its own record lists a doubt. In its adsorbed complex a proton is shared or has passed to a base. It's to the lowest product found. The path's own is -0.03 eV in r²SCAN+rVV10.", "r²SCAN+rVV10": -0.13, "CCSD(T) on a cluster": 0.0, "HSE06-D3(BJ)": -0.11, "rev-vdW-DF2": -0.11, "RPBE": 0.01, "ωB97M-V": -0.08}, {"member": "HF", "note": "Its own record lists a doubt.", "r²SCAN+rVV10": -0.66, "CCSD(T) on a cluster": -0.57, "HSE06-D3(BJ)": -0.55, "rev-vdW-DF2": -0.59, "RPBE": -0.44, "ωB97M-V": -0.6}], "agreement": {"margin": 0.03, "all methods but CCSD(T) on a cluster and RPBE": {"on_each_member's_sign": {"agree": 2, "disagree": 0}, "on_each_pair's_order": {"agree": 1, "disagree": 0}}, "all methods": {"on_each_member's_sign": {"agree": 1, "disagree": 0, "too_close_to_tell": 1}, "on_each_pair's_order": {"agree": 1, "disagree": 0}}, "HSE06-D3(BJ) against r²SCAN+rVV10": {"on_each_member's_sign": {"agree": 2, "disagree": 0}, "on_each_pair's_order": {"agree": 1, "disagree": 0}, "mean_difference": 0.065, "mean_absolute_difference_as_percent_of_the_mean_size": 16.5, "mean_absolute_difference_in_changes_between_members_as_percent_of_their_mean_size": 17.0}, "rev-vdW-DF2 against r²SCAN+rVV10": {"on_each_member's_sign": {"agree": 2, "disagree": 0}, "on_each_pair's_order": {"agree": 1, "disagree": 0}, "mean_difference": 0.045, "mean_absolute_difference_as_percent_of_the_mean_size": 11.4, "mean_absolute_difference_in_changes_between_members_as_percent_of_their_mean_size": 9.4}, "ωB97M-V against r²SCAN+rVV10": {"on_each_member's_sign": {"agree": 2, "disagree": 0}, "on_each_pair's_order": {"agree": 1, "disagree": 0}, "mean_difference": 0.055, "mean_absolute_difference_as_percent_of_the_mean_size": 13.9, "mean_absolute_difference_in_changes_between_members_as_percent_of_their_mean_size": 1.9}, "CCSD(T) on a cluster against r²SCAN+rVV10": {"on_each_member's_sign": {"agree": 1, "disagree": 0, "too_close_to_tell": 1}, "on_each_pair's_order": {"agree": 1, "disagree": 0}, "mean_difference": 0.11, "mean_absolute_difference_as_percent_of_the_mean_size": 27.8, "mean_absolute_difference_in_changes_between_members_as_percent_of_their_mean_size": 7.5}, "RPBE against r²SCAN+rVV10": {"on_each_member's_sign": {"agree": 1, "disagree": 0, "too_close_to_tell": 1}, "on_each_pair's_order": {"agree": 1, "disagree": 0}, "mean_difference": 0.18, "mean_absolute_difference_as_percent_of_the_mean_size": 45.6, "mean_absolute_difference_in_changes_between_members_as_percent_of_their_mean_size": 15.1}}}]}